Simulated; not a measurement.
{"fragment": "Mo(CO)2", "formula": "MoC2O2", "face": "Mo(110)", "about": "Part of a network of reactions for the thermal atomic layer deposition of Mo on itself. The slab was cut from the crystal at rev-vdW-DF2's lattice (a = 3.149 Å), and is 6.7 Å thick, with its lowest 50% of atoms held. In rev-vdW-DF2's tests of this slab with Cl, CO and an adatom, a finer k-mesh than the energies' moved an energy of adsorption by up to 0.03 eV (1.5%), a wider cell (where the site was the same) by 0.02 eV (0.8%), and more held layers by 0.02 eV (0.9%), where the percentages are of those energies' mean size. ", "method": "Plane-wave PAW DFT. rev-vdW-DF2 made the structures and vibrations, from starts that learned potentials proposed, and r²SCAN+rVV10, optB88-vdW and RPBE are single points on those structures. optB88-vdW is close kin to rev-vdW-DF2, so their agreement shows little, and RPBE has no dispersion, so it binds large fragments too weakly. A star marks what is adsorbed. Each fragment is alone in its cell on a clean face, where a film that grows is crowded and rough. Energies are electronic, with no zero-point energy unless they say so. The slab is Mo64, with its lowest 32 atoms held, in a cell of 1.12 nm² by 22.5 Å, with a dipole correction. Its k-mesh is 2×2 shifted for structures and 3×3 for energies, which are extrapolated from a Gaussian smearing of 0.2 eV. Each energy had a search for lower electronic states. rev-vdW-DF2's also tested for a magnet, and the other methods have spin only where it found one. Free molecules and solids were relaxed in rev-vdW-DF2 too, in cells and meshes of their own, and each method has one cutoff for them and the slab. Atoms count as bonded within 1.22 times the sum of their covalent radii plus 0.1 Å, and hollows of different stacking aren't told apart. Wavenumbers are with the slab held still, so by the reduced mass the stretch of a bond to one of its atoms is too low, by up to about half where that atom is much the lighter.", "search": "The learned potential PET-MAD relaxed 64 starts, which were made by docking it at random sites. It then tried 32 changes to the lowest. Another learned potential relaxed 96 more starts. DFT relaxed 5 of the proposed structures.", "known_errors": ["Against 9 binding energies of H, O and small molecules on Ru, Rh and Ir, derived from measurements, the mean absolute error was 0.33 eV (29% of the mean size) in rev-vdW-DF2, 0.49 (43%) in r²SCAN+rVV10, 0.33 (29%) in optB88-vdW and 0.29 (25%) in RPBE. In rev-vdW-DF2, all of them were too strong. RPBE's error is mostly that of NH₃ and two alkanes, which it binds too weakly or not at all. In rev-vdW-DF2, 7 differences between them of over 0.2 eV (0.61 on average) were 25% off, and 100% had the right sign. So rev-vdW-DF2 missed our pass mark (0.2 eV and 25%, with differences under 50% off and 85% right in sign). Trends between faces are barely tested. No measured case had a halogen, a precursor or a large ligand, or was on Mo or a compound.", "In all 26 whole reactions that were checked against tabulated enthalpies (of metal halides, carbonyls and RuO₄), all four methods put the way from the gaseous precursor to the film too far uphill, by a mean 1.6 to 1.9 eV a molecule (47% to 57% of the mean size). Their spread doesn't show this error, and how it's shared among the steps is unknown.", "A random 75 early fragments were searched again, about three times as hard and from another seed. In rev-vdW-DF2 that found a state over 0.1 eV lower (3% of a mean formation energy) in 6 of them, by at most 0.8 eV. The larger ones among them had had about 50 to 65 starts on PET-MAD, where later ones have 112."], "first_starts_that_became_something_else_on_PET-MAD": {"Mo(CO)* + CO*": 3}, "formation_energy_eV": {"reaction": "Mo(solid) + 2 CH4(g) + 2 H2O(g) → Mo(CO)2* + 6 H2(g)", "rev-vdW-DF2": 1.98, "r²SCAN+rVV10": 2.27, "optB88-vdW": 1.87, "RPBE": 3.02, "range": "1.15 eV, 50% of their mean size (0.40 eV without RPBE)", "signs": "agree"}, "in_rev-vdW-DF2": {"bonded": "Mo to 4 Mo; C to 3 Mo (×2); O to 1 Mo (×2)", "bonds_to_the_slab_Å": {"Mo1–Mo(s)": [2.44, 2.56, 2.96, 2.96], "C2–Mo(s)": [2.12, 2.32, 2.33], "O3–Mo(s)": [2.08], "C4–Mo(s)": [2.12, 2.32, 2.33], "O5–Mo(s)": [2.08]}, "own_bonds_Å": {"Mo1–C2": 2.1, "C2–O3": 1.31, "Mo1–C4": 2.1, "C4–O5": 1.31}, "bader_charge_e": -1.83, "bader_charges_e": {"Mo1": 0.56, "C2": -0.14, "O3": -1.06, "C4": -0.14, "O5": -1.06}, "work_function_eV": {"clean": 4.84, "with_it": 4.72}, "d_band_centre_of_the_bonded_atoms_when_clean_eV": -0.21, "largest_move_of_a_slab_atom_Å": 0.18, "wavenumbers_cm-1": "131 133 160 162 200 313 326 370 376 395 407 441 462 1150 1153", "poses_and_their_eV_above_it_on_the_structures_mesh": [["Mo to 4 Mo; C to 3 Mo (×2); O to 2 Mo (×2)", 0.0], ["Mo to 4 Mo; C to 3 Mo (×2); O to 1 Mo (×2)", 0.0], ["Mo to 4 Mo; C to 3 Mo (×2); O to 2 Mo; O to 1 Mo", 0.05]], "structure_Å": "Mo1 0.00 0.00 1.96; C2 0.68 -1.95 1.59; O3 0.44 -3.12 2.14; C4 -2.07 -0.01 1.59; O5 -3.09 -0.62 2.14; Mo(s) -0.83 -1.17 -0.01; Mo(s) -1.76 1.46 0.08; Mo(s) 1.96 -1.18 0.08; Mo(s) 0.99 1.40 0.07; Mo(s) 0.10 -3.70 0.17; Mo(s) -3.52 -1.14 0.17"}, "run_times": ["a search for a fragment's poses with the learned potential PET-MAD (69 atoms): 165 s on 16 vCPUs (AMD EPYC).", "relaxations with a learned potential, and not DFT (69 atoms): 18 s on one shared H100.", "rev-vdW-DF2 relaxation of a slab, 6 runs (64 to 69 atoms): 29 to 137 s each on 16 vCPUs (AMD EPYC).", "rev-vdW-DF2 single point on a slab, with a search for lower electronic states, 4 runs (64 to 69 atoms): 19 to 242 s each on 16 vCPUs (AMD EPYC).", "r²SCAN+rVV10 single point on a slab, with a search for lower electronic states, 2 runs (64 to 69 atoms): 123 to 143 s each on 16 vCPUs (AMD EPYC).", "optB88-vdW single point on a slab, with a search for lower electronic states, 2 runs (64 to 69 atoms): 37 to 53 s each on 16 vCPUs (AMD EPYC).", "RPBE single point on a slab, with a search for lower electronic states, 2 runs (64 to 69 atoms): 32 s each on 16 vCPUs (AMD EPYC).", "rev-vdW-DF2 force constants of an adsorbate by finite differences in the DFT code (69 atoms): 351 s on 16 vCPUs (AMD EPYC)."]}